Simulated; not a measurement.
{"material": "Fm-3m Ca(111) on Fm-3m Cu(111)", "family": "joints between two conductors", "design": {"substrate": "Cu", "film": "Ca", "fit": 1}, "method": "One abrupt interface between two stoichiometric slabs in vacuum, at 0 K, with the film strained to the substrate. Indices are on the axes of each space group's standard setting. Each crystal was relaxed beforehand in r²SCAN+rVV10 in VASP. The learned potential PET-MAD ranked its faces and endings, and with D3 chose the arrangement, and but for magnetic metals and some other magnets set the film's thinning and inner displacements and each slab's far face, which DFT holds as they are. r²SCAN+rVV10 in our DFT code (PAW, 480 eV, dipole correction) relaxed up to 6 Å on each side of the interface, and the same atoms of each slab alone, for up to three pairs of endings. The values are those of the pair with the highest work of separation less the cost of its two cuts, which is the potential's less what the bare slabs gain in DFT.", "check_against_measurements": {"summary": "The works were compared with published values for 30 pairs. The 6 pairs of solid elements, whose values rest on estimated surface energies, were 0.27 J/m² off (root mean square), but the 24 of a metal on a carbide, nitride or boride, mostly measured as liquid drops and then raised by 28% (the median by which the solid metals' calculated surface energies exceed their liquids' measured surface tensions), were 1.3 J/m² too high on average, and their differences hardly beat predicting none (1.15 against 1.26 J/m²). The work functions of 41 faces, nearly all of elements, were 0.31 eV off, and 0.11 eV too low on average. Works between other compounds, and the distance, are unchecked. About a fifth of the library was added after this comparison: most of its magnets, ordered alloys and semimetals, every crystal of over 24 atoms, and those with Pr, Nd or a noble gas.", "properties": {"work of separation": {"bar": "missed, with an error in a change of 1.18 J/m², against a bar of 0.45 and 1.44 for predicting no change", "least_change_taken_as_resolved": "1.45 J/m²"}, "contact potential": {"bar": "missed, with an error in a change of 0.41 eV, against a bar of 0.30 and 0.82 for predicting no change", "least_change_taken_as_resolved": "0.45 eV"}}}, "warnings": ["Nothing tests how far the two crystals would react in time, or whether this interface could be grown. Other faces, endings or oxygen contents can give very different values."], "substrate": {"formula": "Cu", "space_group": "Fm-3m", "lattice_lengths_A": [3.569, 3.569, 3.569], "face": "(111)", "cells_in_the_ending": 1, "outer_planes_before_relaxing": "Cu, Cu at 2.1 Å", "bare_work_function_eV": 4.94}, "film": {"formula": "Ca", "space_group": "Fm-3m", "lattice_lengths_A": [5.555, 5.555, 5.555], "face": "(111)", "cells_in_the_ending": 1, "outer_planes_before_relaxing": "Ca, Ca at 3.2 Å", "note": "The lattice lengths are the unstrained crystal's, and the bare levels the strained film's.", "bare_work_function_eV": 3.2}, "fit": "3 cells of Ca(111) on 7 of Cu(111), with [1-21] along [2-31], in 38.6 Å² and 54 atoms; the film is strained by −1.8% and −1.8% in the plane and +0.5% along its normal", "values": {"work_of_separation_J_per_m2": 2.32, "shortest_distance_across_A": 2.71, "contact_potential_eV": -1.74}, "standard_errors": {}, "definitions": {"work_of_separation_J_per_m2": "The energy to part the interface into two relaxed slabs, with the film still strained.", "shortest_distance_across_A": "The shortest distance between an atom of the substrate and one of the film.", "contact_potential_eV": "The film's work function less the substrate's, on the bare faces that join."}, "search": ["the learned potential PET-MAD, with D3's dispersion, relaxed 32 placings, and has a work of separation of 2.32 J/m² for this one"], "other_endings": [], "bonding": "shortest distance across 2.71 Å (Ca–Cu, the film's atom first); contacts within 1.17 times their covalent radii and 0.7 Å of both atoms' shortest: Ca–Cu 31.1 per nm² at 2.71–3.32 Å", "structure": {"cell_A": [[-1.262, 6.557, 0.0], [-5.048, -4.372, 0.0], [0.0, 0.0, 35.84]], "symbols": "Cu Cu Cu Cu Cu Cu Cu Cu Cu Cu Cu Cu Cu Cu Cu Cu Cu Cu Cu Cu Cu Cu Cu Cu Cu Cu Cu Cu Cu Cu Cu Cu Cu Cu Cu Cu Cu Cu Cu Cu Cu Cu Ca Ca Ca Ca Ca Ca Ca Ca Ca Ca Ca Ca", "substrate_atoms": 42, "positions_from_the_learned_potential_A": [[-2.52, -1.46, 6.77], [-3.79, -0.73, 8.8], [-3.78, -2.18, 10.83], [-2.51, -1.45, 12.87], [-3.79, -0.73, 14.87], [-3.79, -2.14, 17.05], [-3.79, 0.72, 6.77], [-5.05, 1.45, 8.8], [-5.04, 0.0, 10.83], [-3.78, 0.73, 12.85], [-5.04, 1.48, 14.86], [-5.04, 0.05, 16.88], [-1.26, 0.72, 6.77], [-2.52, 1.45, 8.8], [-2.52, 0.0, 10.83], [-1.24, 0.73, 12.87], [-2.49, 1.45, 14.86], [-2.56, 0.0, 16.89], [-2.52, 2.91, 6.77], [-3.79, 3.64, 8.8], [-3.78, 2.19, 10.83], [-2.52, 2.92, 12.87], [-3.78, 3.68, 14.92], [-3.75, 2.18, 16.84], [-5.05, 2.91, 6.77], [-5.05, -2.92, 8.8], [-6.3, 2.19, 10.83], [-5.04, 2.93, 12.87], [-5.03, -2.91, 14.95], [-6.26, 2.21, 17.02], [-5.05, -1.46, 6.77], [-1.26, 3.64, 8.8], [-1.26, 2.19, 10.83], [-5.05, -1.46, 12.87], [-1.27, 3.64, 14.93], [-1.27, 2.16, 17.04], [-1.26, 5.1, 6.77], [-1.26, -0.73, 8.8], [-2.52, 4.37, 10.83], [-1.26, 5.1, 12.87], [-1.23, -0.73, 14.94], [-2.51, 4.38, 17.11], [-4.14, 2.82, 29.07], [-5.81, 1.36, 25.9], [-2.44, 4.29, 22.7], [-1.58, -0.08, 19.44], [-5.4, -0.82, 29.07], [-2.02, 2.09, 25.9], [-3.7, 0.65, 22.7], [-4.12, 2.84, 19.43], [-1.61, -0.1, 29.07], [-3.29, -1.56, 25.9], [-4.96, -3.0, 22.7], [-5.38, -0.82, 19.44]], "relaxed_positions_A": [[-2.52, -1.46, 6.77], [-3.79, -0.73, 8.8], [-3.78, -2.18, 10.83], [-2.52, -1.45, 12.89], [-3.79, -0.73, 14.9], [-3.78, -2.15, 17.07], [-3.79, 0.72, 6.77], [-5.05, 1.45, 8.8], [-5.04, 0.0, 10.83], [-3.78, 0.73, 12.87], [-5.05, 1.47, 14.89], [-5.04, 0.05, 16.91], [-1.26, 0.72, 6.77], [-2.52, 1.45, 8.8], [-2.52, 0.0, 10.83], [-1.25, 0.73, 12.89], [-2.5, 1.45, 14.89], [-2.55, -0.0, 16.92], [-2.52, 2.91, 6.77], [-3.79, 3.64, 8.8], [-3.78, 2.19, 10.83], [-2.53, 2.92, 12.88], [-3.78, 3.67, 14.94], [-3.75, 2.17, 16.87], [-5.05, 2.91, 6.77], [-5.05, -2.92, 8.8], [-6.3, 2.19, 10.83], [-5.05, 2.93, 12.89], [-5.04, -2.91, 14.97], [-6.26, 2.2, 17.05], [-5.05, -1.46, 6.77], [-1.26, 3.64, 8.8], [-1.26, 2.19, 10.83], [-5.06, -1.46, 12.89], [-1.28, 3.63, 14.95], [-1.27, 2.16, 17.06], [-1.26, 5.1, 6.77], [-1.26, -0.73, 8.8], [-2.52, 4.37, 10.83], [-1.26, 5.1, 12.89], [-1.24, -0.74, 14.96], [-2.51, 4.37, 17.12], [-4.12, 2.83, 29.13], [-5.8, 1.37, 25.97], [-2.45, 4.29, 22.75], [-1.58, -0.09, 19.49], [-5.38, -0.82, 29.13], [-2.01, 2.1, 25.97], [-3.71, 0.65, 22.75], [-4.12, 2.85, 19.47], [-1.6, -0.09, 29.13], [-3.27, -1.55, 25.97], [-4.97, -3.0, 22.75], [-5.38, -0.83, 19.48]], "largest_force_eV_per_A": 0.017}, "run_times": ["structure search with the learned potential PET-MAD and D3 (54 atoms): 76 s on 16 vCPUs (AMD EPYC).", "r²SCAN+rVV10 relaxation of a slab in our DFT code, 2 runs (42 to 54 atoms): 61 to 112 s each on 16 vCPUs (AMD EPYC).", "r²SCAN+rVV10 single point of a slab in our DFT code, 2 runs (42 to 54 atoms): 53 to 145 s each on 16 vCPUs (AMD EPYC).", "r²SCAN+rVV10 relaxation of a slab in our DFT code (12 atoms): 24 s on 16 vCPUs (AMD EPYC).", "r²SCAN+rVV10 single point of a slab in our DFT code (12 atoms): 26 s on 16 vCPUs (AMD EPYC)."]}